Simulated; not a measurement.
{"formula": "Li4VBr6F", "space_group": "Cm", "property": "relaxed structure and formation energy", "method": {"name": "r²SCAN+U+rVV10 (U = 1 eV on V)", "program": "dft", "known_error": "On oxides and halides with a U in our tests, it missed measured formation enthalpies by 0.03 eV per atom and volumes by 2% on average. Its competing phases and elements may have used any of our builds. Put on one zero, their energies agreed within 0.13 meV per atom in nine of ten, but about one magnetic run in fifty ended in another state."}, "notes": ["A learned potential took the relaxation's first steps, and DFT finished it. No distortion of lower symmetry was looked for, except any that an order of spins or orbitals brings, so the crystal may be unstable against one.", "The hull is built from a list of measured and predicted phases of these elements, in the same method. Most of those were relaxed by a learned potential and then loosely by DFT, which in a few left the potential's cell as it was.", "The energies of the metals with a U, and of O₂, F₂ and Cl₂, each have a shift that is fitted to measured formation enthalpies.", "In our tests on fluorides of Cr and Co, the method favoured the metal's higher valence by about 0.2 eV per metal atom, which bears on the energy above the hull.", "A label such as Li1 counts that element's sites, in the structure's order.", "The formation energy is relative to bcc Li, V's fitted energy, solid Br₂ and F₂'s fitted energy.", "Our list of phases has no other structure of this formula, so none was compared.", "Its gap is called direct or indirect in the zone of the magnetic cell, which is twice as large as the crystal's primitive cell and folds its bands.", "In our tests on five chlorides and bromides, the gap in r²SCAN with a U was up to 1.5 eV too narrow. We have tested no fluoride, whose gap may be several eV too narrow.", "r²SCAN+U+rVV10 can choose the wrong magnetic order, or give one to a crystal that really has none.", "With a U, an order of the d orbitals can distort a crystal far more than it really does."], "caution": "Some of these results are doubtful; see the notes after them.", "values": {"formation_energy_eV_per_atom": -1.688, "energy_above_hull_meV_per_atom": 61, "band_gap_eV": 1.52, "gap_is_direct": false, "least_direct_gap_eV": 1.59, "density_g_per_cm3": 3.43, "volume_Å3_per_atom": 23.28, "magnetic_order": "antiferromagnetic", "kind_of_order_is_decided_in_this_method": false, "net_moment_μB_per_formula_unit": 0.0, "dimensions_of_bonding": 3, "is_polar": true, "nearest_neighbours_Å": {"Li–F": 1.84, "Li–Br": 2.5, "V–Br": 2.52}, "neighbours": {"Li1 and Li3": "1 F at 1.87 to 1.91 Å and 4 Br at 2.50 to 2.82 Å [distorted LiFBr₄ square pyramid]", "Li2": "1 F at 1.84 Å and 5 Br (1 at 2.53, 2 at 2.73 and 2 at 2.78 Å) [LiFBr₅ octahedron, uneven bonds, angles 82 to 95°]", "V": "6 Br (1 at 2.52 and 5 at 2.56 Å) [VBr₆ octahedron]", "Br1, Br3 and Br4": "3 Li at 2.53 to 2.82 Å and 1 V at 2.56 Å", "Br2": "2 Li at 2.50 Å and 1 V at 2.52 Å", "F": "4 Li (1 at 1.84, 2 at 1.87 and 1 at 1.91 Å)"}, "shortest_distances_of_other_pairs_Å": {"Li–Li": 2.81, "Li–V": 3.2}, "lowest_mixture_of_other_formulas": [{"formula": "LiBr", "space_group": "Fm-3m", "share_of_atoms": 0.5, "formation_energy_eV_per_atom": -1.736, "structure_is_from": "the Materials Project"}, {"formula": "VBr3", "space_group": "P-1", "share_of_atoms": 0.333, "formation_energy_eV_per_atom": -1.048, "structure_is_by_analogy": true}, {"formula": "LiF", "space_group": "Fm-3m", "share_of_atoms": 0.167, "formation_energy_eV_per_atom": -3.187, "structure_is_from": "the Materials Project"}], "energy_above_that_mixture_meV_per_atom": 61}, "structure": {"cell": {"a": 12.415, "b": 7.452, "c": 7.339, "beta": 124.62}, "sites": [["Li", "2a", 0, 0, 0], ["Li", "2a", 0.1868, 0, 0.8992], ["Li", "4b", 0.281, 0.1937, 0.3319], ["V", "2a", 0.4509, 0, 0.918], ["Br", "2a", 0.2126, 0, 0.5817], ["Br", "2a", 0.6823, 0, 0.2596], ["Br", "4b", 0.3923, 0.2443, 0.0941], ["Br", "4b", 0.4971, 0.2425, 0.7229], ["F", "2a", 0.1861, 0, 0.1489]], "relaxed_in": "r²SCAN+U+rVV10 (U = 1 eV on V)", "before_relaxation": {"source": "a calculated one, made by putting other elements into a structure from the Materials Project or the Crystallography Open Database and relaxing it with the learned potential PET-OMat", "space_group": "F-43m", "cell": {"a": 10.782}, "sites": [["Li", "16e", 0.3525, 0.3525, 0.3525], ["V", "4a", 0, 0, 0], ["Br", "24f", 0.2373, 0, 0], ["F", "4c", 0.25, 0.25, 0.25]]}}, "notes_on_the_results": {"notes": ["The crystal's relaxation began in space group F-43m with 12 atoms in the primitive cell, and didn't keep that symmetry.", "Through its 4 Br and 1 F, Li1 shares a face with 1 Li, edges with 2 V, and corners with 8 Li (Li–F/Br–Li 118 to 142°). Through its 5 Br and 1 F, Li2 shares faces with 1 Li and 1 V, edges with 2 Li, and corners with 6 Li (Li–Br–Li 134 to 148°) and 2 V. Through its 4 Br and 1 F, Li3 shares edges with 2 Li and 1 V, and corners with 6 Li (Li–F/Br–Li 118 to 148°) and 2 V. Through its 6 Br, V shares a face with 1 Li, edges with 4 Li, and corners with 6 Li.", "The magnetic order is undecided, since the lowest states are too close to rank with confidence. The spins lie 7.2 Å or more apart and hardly couple, so they would be paramagnetic at all but the lowest temperatures.", "The gap depends on the order: in r²SCAN+U+rVV10 and on the same k-points, another state, with a net moment of 2.0 μB per formula unit, has a gap that is 0.15 eV narrower.", "Occupations of the d shells' natural orbitals, out of 1 for each spin, with U = 1 eV on V: V, majority 0.99 × 2, 0.33, 0.30, 0.13 and minority 0.25, 0.23, 0.08, 0.06 × 2.", "The electrons with a U may settle in several states, and this is the lowest that a search found in this cell. The orbitals with a U have less symmetry than the starting structure, and the atoms were free to follow."]}, "run_times": {"relaxation_and_ground_state": ["r²SCAN+U+rVV10 single point, 2 runs (12 atoms, 3×3×3 k-mesh, spin-polarised): 22 to 23 s each on 4 vCPUs (AMD EPYC).", "r²SCAN+U+rVV10 search for the lowest filling of the orbitals, 3 runs (spin-polarised, light settings): from 27 s (24 atoms, 4 k-points) to 79 s (12 atoms, 2×2×2 k-mesh) on 4 vCPUs (AMD EPYC), summing to 2.7 min.", "r²SCAN+U+rVV10 single point, 11 runs (12 atoms): from 6 s (36 k-points, light settings) to 13 s (3×3×3 k-mesh, spin-polarised) on 4 vCPUs (AMD EPYC), summing to 1.7 min.", "r²SCAN+U+rVV10 single point, 10 runs (spin-polarised): from 8 s (24 atoms, 24 k-points, light settings) to 49 s (24 atoms, 72 k-points) on 16 vCPUs, summing to 3.0 min.", "r²SCAN+U+rVV10 relaxation (12 atoms, 3×3×3 k-mesh, spin-polarised, 5 steps): 13 s on 4 vCPUs (AMD EPYC).", "r²SCAN+U+rVV10 relaxation, 2 runs (12 atoms, 3×3×3 k-mesh, spin-polarised): 5 s (4 steps) and 49 s (17 steps) on 16 vCPUs.", "r²SCAN+U+rVV10 single point with band energies, 3 runs (24 atoms, 72 k-points, spin-polarised): from 38 s (bands at 73 k-points) to 1.8 min (bands at 38 k-points) on 16 vCPUs, summing to 3.4 min.", "Together these used 2.3 vCPU-hours."]}}